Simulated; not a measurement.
{"formula": "LaNiSbH2", "space_group": "P6_3/mmc", "property": "band gap", "method": {"name": "HSE06, without phonons or spin–orbit coupling, but for the values that name the coupling", "program": "dft", "known_error": "In our tests HSE06 closed several narrow gaps, of up to 0.3 eV, and an optical one of 0.75 eV. A zero can also be false where the real crystal has a lower symmetry."}, "values": {"band_gap_eV": 0.0, "band_gap_with_spin_orbit_eV": 0.0}, "structure": {"cell": {"a": 4.384, "c": 8.82}, "sites": [["La", "2a", 0, 0, 0], ["Ni", "2c", "1/3", "2/3", 0.25], ["Sb", "2d", "1/3", "2/3", 0.75], ["H", "4f", "1/3", "2/3", 0.0716]], "relaxed_in": "r²SCAN", "starting_structure": "a calculated one, made by putting other elements into a structure from the Materials Project or the Crystallography Open Database and relaxing it with the learned potential PET-OMat"}, "ground_state": {"method": "r²SCAN", "program": "dft", "energy_above_hull_meV_per_atom": 0, "band_gap_eV": 0.0, "band_gap_with_spin_orbit_eV": 0.0, "magnetic_order": "none"}, "notes_on_the_results": {"notes": ["The valence and conduction bands overlap, by at least 0.44 eV.", "When HSE06 is made self-consistent with spin–orbit coupling, any gap is still under 0.05 eV."]}, "run_times": {"this_property": ["HSE06 single point with band energies (10 atoms, 108 k-points, bands at 9 k-points): 25 s on 16 vCPUs (Intel Xeon).", "HSE06 single point (10 atoms, 108 k-points): 14 s on 16 vCPUs (Intel Xeon).", "HSE06+SOC single point with band energies (10 atoms, 108 k-points, bands at 1 k-point): 3.2 min on 16 vCPUs (Intel Xeon).", "Together these used 62 vCPU-minutes."]}}